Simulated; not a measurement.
{"series": "Capture at the levels of Mg_Zn–O_i in crystalline InGaZnO₄, with Ga and Zn ordered in rows", "what_changes": "the charge", "about": "These values are gathered from the members' own records, and the series may have further members that aren't given here. A pair of members is compared in the methods that have both. The methods disagree on it if two put it in opposite orders, each by more than any stated margin, and it's otherwise too close to tell if one is within that margin. Signs are counted likewise. A percentage is null where the mean size is within the margin. Agreement between methods doesn't show that they're right.", "quantities": [{"quantity": "the level above the valence band, in eV", "methods_and_checks": ["DFT, in supercells of 120 to 224 sites, with the screened hybrid HSE06, r²SCAN with 1/ε∞ of exact exchange (DD-r²SCAN), the middle-range hybrid HISS and plain r²SCAN. Each has its own band edges and its own curves, along the line between the two charges' minima. A small v is a vacancy. HSE06's levels passed their lab check, missing 55 measured ones, mostly in Si, Ge and GaN, by 0.13 eV on average (10% of the gap), while HISS's and r²SCAN's failed it. HSE06's differences within a host missed by 0.14 eV, nearly their own mean size, its only three in oxides were about 0.4 eV too shallow, and no gate oxide or silicon nitride was checked."], "members": [{"member": "(+2/+1)", "note": "Its own record has further notes. It's outside the gap in r²SCAN.", "HSE06": 0.24, "DD-r²SCAN": 0.63, "HISS": 0.72, "r²SCAN": -0.83}, {"member": "(+1/0)", "note": "Its own record has further notes. It's outside the gap in r²SCAN.", "HSE06": 0.85, "DD-r²SCAN": 1.39, "HISS": 1.3}, {"member": "(-1/-2)", "note": "-1 is never the stable charge. Its own record has further notes.", "HSE06": 2.23, "DD-r²SCAN": 2.83, "HISS": 2.73, "r²SCAN": 1.37}], "agreement": {"margin": 0.03, "all methods": {"on_each_pair's_order": {"agree": 3, "disagree": 0}}, "DD-r²SCAN against HSE06": {"on_each_member's_sign": {"agree": 3, "disagree": 0}, "on_each_pair's_order": {"agree": 3, "disagree": 0}, "mean_difference": 0.51, "mean_absolute_difference_as_percent_of_the_mean_size": 46.1, "mean_absolute_difference_in_changes_between_members_as_percent_of_their_mean_size": 10.6}, "HISS against HSE06": {"on_each_member's_sign": {"agree": 3, "disagree": 0}, "on_each_pair's_order": {"agree": 3, "disagree": 0}, "mean_difference": 0.477, "mean_absolute_difference_as_percent_of_the_mean_size": 43.1, "mean_absolute_difference_in_changes_between_members_as_percent_of_their_mean_size": 2.5}, "r²SCAN against HSE06": {"on_each_pair's_order": {"disagree": 0}, "mean_difference": -0.965, "mean_absolute_difference_as_percent_of_the_mean_size": 78.1, "mean_absolute_difference_in_changes_between_members_as_percent_of_their_mean_size": 10.6}}}, {"quantity": "the mean of the two charges' relaxation energies, in eV", "methods_and_checks": ["DFT, in supercells of 120 to 224 sites, with the screened hybrid HSE06, r²SCAN with 1/ε∞ of exact exchange (DD-r²SCAN), the middle-range hybrid HISS and plain r²SCAN. Each has its own band edges and its own curves, along the line between the two charges' minima. A small v is a vacancy. These missed their lab check: 20 in HSE06, mostly in GaN, were too large by 0.17 eV on average (53% of their mean), as an offset and not a factor, though changes within a host were good to 28%."], "members": [{"member": "(+2/+1)", "note": "Its own record has further notes. HSE06's, DD-r²SCAN's, HISS's and r²SCAN's rest on an extended curve. In HSE06 the relaxation energy of Mg_Zn–O_i(+2) is from a calculated point that the curves leave out, where the carrier has partly spread.", "HSE06": 3.0, "DD-r²SCAN": 3.31, "HISS": 3.73}, {"member": "(+1/0)", "note": "Its own record has further notes. HSE06's rests on an extended curve.", "HSE06": 1.49, "DD-r²SCAN": 1.57, "HISS": 1.69}, {"member": "(-1/-2)", "note": "-1 is never the stable charge. Its own record has further notes.", "HSE06": 1.7, "DD-r²SCAN": 1.83, "HISS": 1.96, "r²SCAN": 1.33}]}, {"quantity": "the classical barrier to capturing an electron, in eV, where the level is in the gap and the curves give one under 2.5", "methods_and_checks": ["DFT, in supercells of 120 to 224 sites, with the screened hybrid HSE06, r²SCAN with 1/ε∞ of exact exchange (DD-r²SCAN), the middle-range hybrid HISS and plain r²SCAN. Each has its own band edges and its own curves, along the line between the two charges' minima. A small v is a vacancy. These missed their lab check: half of 16 in HSE06 were 0.12 to 2.3 eV where the measured activation energy is under 0.09, so a high one doesn't show that the real capture is slow."], "members": [{"member": "(+2/+1)", "note": "Its own record has further notes. DD-r²SCAN's rests on an extended curve."}, {"member": "(+1/0)", "note": "Its own record has further notes."}, {"member": "(-1/-2)", "note": "-1 is never the stable charge. Its own record has further notes.", "DD-r²SCAN": 0.08, "HISS": 0.09}]}, {"quantity": "the classical barrier to capturing a hole, in eV, where the level is in the gap and the curves give one under 2.5", "methods_and_checks": ["DFT, in supercells of 120 to 224 sites, with the screened hybrid HSE06, r²SCAN with 1/ε∞ of exact exchange (DD-r²SCAN), the middle-range hybrid HISS and plain r²SCAN. Each has its own band edges and its own curves, along the line between the two charges' minima. A small v is a vacancy. These missed their lab check: half of 16 in HSE06 were 0.12 to 2.3 eV where the measured activation energy is under 0.09, so a high one doesn't show that the real capture is slow."], "members": [{"member": "(+2/+1)", "note": "Its own record has further notes."}, {"member": "(+1/0)", "note": "Its own record has further notes. HSE06's and DD-r²SCAN's rest on an extended curve.", "HSE06": 0.05, "DD-r²SCAN": 0.0, "HISS": 0.01}, {"member": "(-1/-2)", "note": "-1 is never the stable charge. Its own record has further notes. HSE06's, DD-r²SCAN's, HISS's and r²SCAN's rest on an extended curve.", "r²SCAN": 0.06}]}]}